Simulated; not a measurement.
{"formula": "PtP2S6", "space_group": "C2", "property": "point defect", "of": {"defect": "F on S's site", "site": ["S", "4c", 0.2398, -0.0002, 0.7568]}, "method": {"name": "r²SCAN+rVV10 supercell at one k-point, searched from several starting structures in PBEsol, corrected for its size, and set against HSE06's band edges", "program": "VASP 6.6.1, with our DFT code for the band edges and the permittivity, our DFT code for the search for higher spins, and pydefect 0.10.1 for the correction"}, "notes": ["Charges from +3 to −1 were calculated, in a supercell of 54 atoms whose images lie 10.0 Å apart. There, at one mean-value k-point, away from Γ, VASP relaxed 18 defect structures with PBEsol, and then, with r²SCAN+rVV10, the best at each charge that the defect held. A relaxation stops, often at its first step in the second functional, once it is predicted to gain under 4 meV more in the first or 8 meV in the second, and that gain is counted. One that runs out of steps may have up to 50 meV left. The size correction (after Kumagai and Oba) uses a static permittivity of 5.3 to 11.5 by axis. Of three sites it is on the one that is lowest at a charge of +1, by 0.02 and 0.02 eV in PBEsol. Its other charges were started only there, and on another site its levels may differ.", "F₂ is taken as no richer than at 1000 K and 1 bar, and all else is at 0 K.", "The remaining notes are on the crystal's structure and ground state.", "The gap in r²SCAN+rVV10 is typically 20 to 30% too narrow, by our tests."], "caution": "Some of these results are doubtful; see the notes after them.", "structure": {"cell": {"a": 5.784, "b": 10.016, "c": 6.705, "beta": 106.22}, "sites": [["Pt", "2a", 0, 0, 0], ["P", "4c", 0.0548, 0.6667, 0.1679], ["S", "4c", 0.2378, 0.8411, 0.2447], ["S", "4c", 0.2372, 0.1596, 0.2427], ["S", "4c", 0.2398, -0.0002, 0.7568]], "relaxed_in": "r²SCAN+rVV10", "starting_structure": "a calculated one from the Alexandria database"}, "values": {"host_band_gap_eV": 1.91, "stable_charges": null, "transition_levels": [{"charges": "+1/0", "above_valence_band_eV": null, "below_conduction_band_eV": null}, {"charges": "0/-1", "above_valence_band_eV": 1.7, "below_conduction_band_eV": 0.21}], "formation_energy_with_fermi_level_at_valence_band_top_eV": {"+1": null, "0": 1.05, "-1": 2.75}, "formation_energy_with_fermi_level_in_mid_gap_eV": 1.05, "growth_for_these_energies": {"favours_the_defect": "most", "chemical_potentials_from_elements_at_0_K_eV": {"F": -3.33, "S": -0.06}, "in_equilibrium_with": ["the phases into which the crystal would decompose, in its place", "solid PtP₂ from the Materials Project", "solid P₄S₁₀ from the Materials Project", "solid PtS₂ from the Materials Project", "solid PSF₃ (structure by analogy)"]}, "unpaired_electrons": {"+1": 0, "0": 1, "-1": null}}, "ground_state": {"method": "r²SCAN+rVV10", "program": "our DFT code", "energy_above_hull_meV_per_atom": 8, "magnetic_order": "none"}, "notes_on_the_results": {"notes": ["Aligned by the mean electrostatic potential, HSE06's valence-band top lies 0.40 eV below r²SCAN+rVV10's, and its conduction-band bottom 0.24 eV above r²SCAN+rVV10's, whose gap is 1.26 eV with the supercell's settings. These values leave out spin–orbit coupling, which narrows the ground state's gap by 0.06 eV. Unless it is said below, a deep level stays put while those edges move, so its depth changes by that edge's shift.", "At a charge of +1, it has 1 P at 1.58 Å, where S had 1 P at 2.03 Å and 1 Pt at 2.42 Å (of which 1 Pt is now 3.21 Å away), and lies 0.7 Å off the site. At a charge of 0, with one unpaired electron and 73% of the atoms' spin on one Pt and one S, it has 1 P at 1.58 Å, where S had 1 P at 2.03 Å and 1 Pt at 2.42 Å (of which 1 Pt is now 3.15 Å away), and lies 0.7 Å off the site. At a charge of −1, it has 1 P at 1.58 Å, where S had 1 P at 2.03 Å and 1 Pt at 2.42 Å (of which 1 Pt is now 3.23 Å away), and lies 0.7 Å off the site.", "These energies put the crystal 8 meV per atom above its competing phases of other formulas, which is within the functional's error, so it is taken as level with them, which narrows the chemical potentials' range or fixes them.", "Where a closed shell's last filled and first empty orbitals lay close in energy and were at least partly localised, our DFT code relaxed it in r²SCAN+rVV10 both without spin and as a triplet. For the charge of +1, where they lay 0.46 eV apart, the triplet puts a hole into the valence band, and so isn't counted as a state of the defect; its total energy is 0.45 eV higher than the closed shell's. For the charge of −1, where they lay 0.28 eV apart, the triplet lies 0.27 eV higher than the closed shell once the spread carriers have moved with the band edges (0.03 eV higher before). So the spin at −1 is unsure in r²SCAN+rVV10. No state with opposed spins and no net moment was sought.", "The following capture's numbers are only for information, and aren't settled, since the energy of one of its two charges isn't. At a charge of +1 the defect can capture an electron from the conduction-band bottom, which frees 1.24 eV. The atoms then move, by 2.0 amu^½ Å in mass-weighted distance, and give 0.17 eV to phonons, so the emission peaks at 1.07 eV. Of that relaxation, 0.02 eV is the correction for the cell's size, mostly for the ions' polarisation beyond it. The motion and its forces are only those within the cell. By the forces that set off that motion, the phonons' mean energy is 40 meV. That makes the band 0.19 eV wide at half its height in the cold, and 0.24 eV at 300 K. The classical barrier to capture and the Huang–Rhys factor are too sensitive to the small forces that were left on the initial structure to be given. Any error in HSE06's gap passes into these energies. Stiff modes rule the phonons' mean energy, so a Huang–Rhys factor made from it would be a lower bound. In our tests in GaN, this method's emission peaks were 0.15 to 0.9 eV too low.", "This method gives each carrier all of its band edge's move from r²SCAN to HSE06, or none of it, though a carrier may really take a part. Carriers that several atoms near the defect share are given none, which may leave the calculated state too low at a charge of +1. So the energy at a charge of +1 turns on that, and isn't settled. That leaves the list of stable charges and the level (+1/0) unsettled.", "These numbers aren't settled, and are only for information. The charges that came out stable are +1, 0 and −1. With the Fermi level at the valence-band top, the formation energy came out at 0.38 eV at a charge of +1. Counted from the valence-band top, the runs put the level (+1/0) at 0.67 eV.", "The level (0/−1) lies inside r²SCAN's own conduction band, and would leave the gap if it moved with that edge to HSE06's. Only the nearest neighbours are listed, so longer bonds may be left out."], "on_the_method": {"known_error": "Twenty donors' levels were 0.15 eV from measured ones on average, but the seven deeper than 0.1 eV were 0.4 off and the worst 1.4; formation energies were 0.5 eV off for Schottky and Frenkel pairs, nearly all in halides, and a like calculation of neutral oxygen vacancies was 0.8 eV off."}}, "run_times": {"this_property": ["Our DFT code, r²SCAN single point, 2 runs (9 atoms): 7 s (48 k-points) and 19 s (192 k-points) on 4 vCPUs (AMD EPYC).", "Our DFT code, r²SCAN single point with band energies, 3 runs (9 atoms, 48 k-points): from 9 s (bands at 10 k-points) to 23 s (bands at 120 k-points) on 4 vCPUs (AMD EPYC), summing to 44 s.", "Our DFT code, HSE06 single point with band energies (9 atoms, 100 k-points, bands at 8 k-points): 1.9 min on 16 vCPUs (Intel Xeon).", "Our DFT code, r²SCAN single point with band energies (9 atoms, 100 k-points, bands at 4 k-points): 11 s on 4 vCPUs (Intel Xeon).", "Our DFT code, r²SCAN DFPT Γ-point phonons, permittivity and Born charges with their ground state (9 atoms, 108 k-points, further k-points of its own for the field's response): 54 s on 16 vCPUs (Intel Xeon).", "pydefect, finite-size charge corrections, 20 runs: 2 to 4 s each on 4 vCPUs, summing to 58 s.", "Our DFT code, r²SCAN+rVV10 relaxation of a supercell's atoms, to compare its spins, 4 runs (54 atoms, 1 k-point): from 74 s (3 steps) to 6.0 min (spin-polarised, 8 steps) on 4 vCPUs (Intel Xeon), summing to 13 min.", "Its runs, timed or not, include those on the perfect crystal, and any on an element, but not those behind its hull of competing phases."]}}